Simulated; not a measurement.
{"formula": "Ba2Pt6InGa", "space_group": "R-3m", "property": "plasma frequency and Fermi velocity", "method": {"name": "r²SCAN", "program": "The DFT code and BoltzTraP2 26.3.1", "known_error": "In our tests on 28 metals, its plasma frequencies missed the measured ones by 13% in the median and were mostly too high, most of all in the magnets Fe and FeSn, at 1.7 and 2.6 times the measured."}, "notes": ["BoltzTraP2 interpolated the bands from 15220 irreducible k-points. The sums over the Fermi surface are at 300 K, without spin–orbit coupling. The plasma frequency is Drude's, unscreened. All electrons are taken to have one mean free path λ, which isn't calculated. Correlations that make electrons heavier are left out."], "values": {"plasma_frequency_eV": 2.4, "rms_fermi_velocity_1e5_m_per_s": 5.11, "resistivity_times_mean_free_path_1e-16_ohm_m2": 46.1, "lowest_plasma_frequency_eV": 1.19, "highest_plasma_frequency_eV": 2.81, "resistivity_times_mean_free_path_along_best_axis_1e-16_ohm_m2": 34.4, "resistivity_times_mean_free_path_along_worst_axis_1e-16_ohm_m2": 143}, "structure": {"cell": {"a": 6.827, "c": 17.171}, "sites": [["Ba", "6c", 0, 0, 0.2921], ["Pt", "18h", 0.1325, 0.8675, 0.1265], ["In", "3a", 0, 0, 0], ["Ga", "3b", 0, 0, 0.5]], "relaxed_in": "r²SCAN", "starting_structure": "a calculated one from the Alexandria database"}, "ground_state": {"method": "r²SCAN", "program": "dft", "energy_above_hull_meV_per_atom": 73, "magnetic_order": "none"}, "notes_on_the_results": {"notes": ["The plasma frequency is 2.81 eV in the ab plane and 1.19 along c, with a root mean square of 2.40. On their own k-mesh, these sums have 0.19 states per eV and atom at the Fermi level.", "The resistivity times λ is 34.4 × 10⁻¹⁶ Ω m² in the ab plane and 143 along c, with a harmonic mean of 46.1.", "The remaining notes are on the crystal's structure and ground state.", "The crystal's relaxation began in space group C2/m with 10 atoms in the primitive cell, and ended within 0.03 Å of the higher symmetry of space group R-3m."]}, "run_times": {"this_property": ["r²SCAN single point with band energies, 28 runs (10 atoms, 192 k-points): from 17 s (bands at 100 k-points) to 92 s (bands at 1,171 k-points) on 16 vCPUs, summing to 27 min.", "BoltzTraP2, band interpolation and Boltzmann transport, 4 runs (10 atoms, 6 bands): from 4 s (100 irreducible k-points) to 19 s (1,810 irreducible k-points) on 4 vCPUs (AMD EPYC), summing to 34 s.", "BoltzTraP2, band interpolation and Boltzmann transport, 2 runs (10 atoms, 6 bands): 58 s (5,110 irreducible k-points) and 13 min (15,220 irreducible k-points) on 32 vCPUs (Intel Xeon).", "Together these used 15 vCPU-hours."]}}